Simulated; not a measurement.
{"formula": "Ag3TiF8", "space_group": "C222", "property": "phonon spectrum", "method": {"name": "harmonic phonons by finite displacements in r²SCAN", "program": "Our DFT code for the forces and phonopy 4.13 for the interpolation, with our own scripts for the force constants and sums", "known_error": "In our tests of r²SCAN, 11 of 136 crystals with a measured structure had an imaginary mode, and in 7 crystals whose lowest mode was at 20i to 73i cm⁻¹, VASP's lay within 9 cm⁻¹ of it."}, "notes": ["The force constants are from frozen waves at 6 distinct wavevectors, on a superlattice that is at least 10 Å across. The softest waves were calculated again with more k-points.", "The electrons are smeared by 0.15 eV, which weakens any anomaly that comes from the Fermi surface.", "The zone's boundary is listed only where a wave doubles the cell.", "The k-points can move a metal's low modes far: in our tests a denser mesh raised one by half in one metal, and made a large imaginary one real in another.", "The spectrum is that of this magnetic state, and weak moments that the real metal lacks could hide an instability.", "The dispersion's lines are in the reciprocal axes of the conventional cell, and run from Γ up to the wave that doubles the primitive cell. A point with * is interpolated, which is least sure for the lowest branches, and can make a real mode imaginary.", "A negative frequency is an imaginary one.", "Wavevectors q are in the reciprocal axes of the conventional cell. After ≡ comes the shortest equivalent one.", "The remaining notes are on the crystal's structure and ground state.", "Without a U, r²SCAN can turn an insulating oxide or halide with moments into a metal.", "r²SCAN can give a metal moments that are too large, or that the real one lacks, and can choose the wrong order."], "caution": "Some of these results are doubtful; see the notes after them.", "structure": {"cell": {"a": 5.474, "b": 11.007, "c": 6.851}, "sites": [["Ag", "2a", 0, 0, 0], ["Ag", "4k", 0.25, 0.25, 0.7582], ["Ti", "2d", 0, 0, 0.5], ["F", "4g", 0, 0.1952, 0], ["F", "4h", 0, 0.1745, 0.5], ["F", "8l", 0.235, 0.0158, 0.6943]], "relaxed_in": "r²SCAN", "starting_structure": "a calculated one from the Alexandria database"}, "values": {"has_imaginary_modes": true, "most_imaginary_frequency_cm-1": -17, "most_imaginary_at": "q = (1, 0, 0) ≡ (0, 1, 0)", "highest_frequency_cm-1": 601, "optical_frequencies_at_gamma_cm-1": [32, 40, 55, 64, 72, 80, 85, 91, 96, 103, 139, 139, 145, 147, 152, 155, 189, 213, 246, 258, 267, 269, 269, 294, 329, 331, 349, 424, 427, 493, 555, 590, 598], "frequencies_at_zone_boundary_cm-1": {"q = (1, 0, 0) ≡ (0, 1, 0)": [-17, 28, 34, 36, 44, 56, 71, 72, 75, 79, 81, 96, 97, 132, 132, 152, 154, 155, 166, 191, 217, 256, 259, 260, 264, 269, 290, 330, 331, 350, 424, 438, 508, 556, 589, 596], "q = (0, 0, 1/2)": [-10, 20, 33, 41, 50, 59, 77, 84, 94, 97, 98, 103, 115, 122, 131, 132, 148, 153, 166, 170, 217, 248, 256, 268, 268, 284, 309, 311, 318, 350, 425, 430, 497, 545, 586, 590], "q = (1/2, 1/2, 1/2)": [12, 34, 37, 38, 56, 60, 77, 83, 84, 93, 107, 112, 121, 125, 132, 142, 149, 149, 155, 170, 209, 252, 253, 260, 263, 269, 293, 329, 331, 349, 417, 445, 511, 560, 584, 587], "q = (1/2, 1/2, 0)": [23, 33, 37, 42, 45, 46, 80, 80, 84, 87, 89, 110, 119, 126, 131, 147, 149, 159, 166, 187, 216, 261, 261, 268, 275, 280, 281, 314, 314, 352, 417, 441, 506, 573, 587, 600], "q = (1, 0, 1/2) ≡ (0, 1, 1/2)": [25, 32, 34, 34, 40, 58, 75, 81, 90, 90, 95, 100, 124, 133, 143, 144, 155, 157, 160, 161, 210, 252, 255, 264, 278, 282, 304, 308, 315, 355, 426, 443, 510, 545, 586, 589]}, "dispersion_cm-1": {"(ζ, 0, 0)": {"ζ = 0": [0, 0, 0, 32, 40, 55, 64, 72, 80, 85, 91, 96, 103, 139, 139, 145, 147, 152, 155, 189, 213, 246, 258, 267, 269, 269, 294, 329, 331, 349, 424, 427, 493, 555, 590, 598], "ζ = 1/2*": [13, 38, 38, 41, 47, 56, 70, 74, 83, 89, 92, 114, 122, 122, 134, 143, 149, 163, 164, 188, 215, 259, 262, 268, 275, 279, 282, 310, 316, 352, 417, 442, 506, 573, 586, 600], "ζ = 1": [-17, 28, 34, 36, 44, 56, 71, 72, 75, 79, 81, 96, 97, 132, 132, 152, 154, 155, 166, 191, 217, 256, 259, 260, 264, 269, 290, 330, 331, 350, 424, 438, 508, 556, 589, 596]}, "(0, ζ, 0)": {"ζ = 0": [0, 0, 0, 32, 40, 55, 64, 72, 80, 85, 91, 96, 103, 139, 139, 145, 147, 152, 155, 189, 213, 246, 258, 267, 269, 269, 294, 329, 331, 349, 424, 427, 493, 555, 590, 598], "ζ = 1/2*": [-14, 15, 30, 45, 47, 54, 62, 70, 72, 81, 91, 93, 99, 136, 141, 146, 149, 156, 160, 190, 213, 251, 258, 264, 268, 269, 292, 330, 331, 350, 423, 434, 500, 555, 590, 597], "ζ = 1": [-17, 28, 34, 36, 44, 56, 71, 72, 75, 79, 81, 96, 97, 132, 132, 152, 154, 155, 166, 191, 217, 256, 259, 260, 264, 269, 290, 330, 331, 350, 424, 438, 508, 556, 589, 596]}, "(0, 0, ζ)": {"ζ = 0": [0, 0, 0, 32, 40, 55, 64, 72, 80, 85, 91, 96, 103, 139, 139, 145, 147, 152, 155, 189, 213, 246, 258, 267, 269, 269, 294, 329, 331, 349, 424, 427, 493, 555, 590, 598], "ζ = 1/4*": [-5, 13, 32, 36, 51, 54, 66, 79, 86, 92, 93, 100, 109, 121, 137, 147, 152, 154, 161, 173, 215, 249, 259, 263, 268, 271, 304, 323, 325, 349, 425, 428, 495, 550, 588, 594], "ζ = 1/2": [-10, 20, 33, 41, 50, 59, 77, 84, 94, 97, 98, 103, 115, 122, 131, 132, 148, 153, 166, 170, 217, 248, 256, 268, 268, 284, 309, 311, 318, 350, 425, 430, 497, 545, 586, 590]}}, "density_of_states": {"bin_width_cm-1": 40, "percent_of_modes": [9, 12, 14, 15, 5, 3, 14, 5, 6, 0, 4, 1, 3, 1, 7, 0], "percent_imaginary": 0.2}, "mean_frequency_cm-1": null, "zero_point_energy_meV_per_atom": null, "vibrational_entropy_J_per_K_mol_atoms": null, "isochoric_heat_capacity_J_per_K_mol_atoms": null}, "ground_state": {"method": "r²SCAN", "program": "our DFT code", "energy_above_hull_meV_per_atom": 73, "magnetic_order": "ferromagnetic", "kind_of_order_is_decided_in_this_method": false}, "notes_on_the_results": {"notes": ["There are imaginary modes at 2 of the 6 wavevectors that were calculated. The lowest calculated mode is 17i cm⁻¹ at the zone-boundary point q = (1, 0, 0) ≡ (0, 1, 0). It has 78% of its kinetic energy on Ag and 22% on F. Ag moves furthest. So in r²SCAN the crystal would distort at 0 K, but that functional can invent such a mode in a magnetic metal. In our test it gave a stable ferromagnet (hcp Co) a mode of about 250i cm⁻¹ in two codes, where PBEsol has a real one at 266 cm⁻¹.", "The sums over the modes don't count as values, since they need every mode to be real. With every imaginary mode, which is 0.2% of all, taken as a real one of the same size, the sums over the zone give a mean frequency of 218 cm⁻¹, a zero-point energy of 40.5 meV per atom, and at 298 K an entropy of 33.8 and a heat capacity of 22.0 J/(K·mol of atoms). The lowest gap in the spectrum runs from 191 to 209 cm⁻¹.", "It's calculated as a metal, without LO–TO splitting, so if the real crystal has a gap, the top of each band of modes may be too low.", "The forces are those of its calculated ferromagnetic order at 0 K.", "The remaining notes are on the crystal's structure and ground state.", "The magnetic order is undecided, since the lowest states are too close to rank with confidence.", "The ground state's Fermi level lies about 0.4 eV below a gap of about 1.9 eV, with 1 hole between them for every 12 atoms."]}, "run_times": {"this_property": ["Our DFT code, r²SCAN single point, 162 runs (spin-polarised): from 34 s (12 atoms, 384 k-points) to 4.8 min (24 atoms, 384 k-points) on 16 vCPUs, summing to 6.9 h.", "phonopy, phonon spectrum and thermal properties from given force constants (12 atoms): 2 s on 4 vCPUs (AMD EPYC).", "phonopy, phonon density of states from given force constants (12 atoms): 2 s on 4 vCPUs (AMD EPYC).", "phonopy, phonon dispersion from given force constants (12 atoms): 2 s on 4 vCPUs (AMD EPYC).", "Together these used 110 vCPU-hours."]}}